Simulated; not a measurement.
{"formula": "C30H32N6NiO4P2S4", "space_group": "P-1", "property": "relaxed structure and formation energy", "method": {"name": "r²SCAN+rVV10", "program": "dft", "known_error": "On molecular and organic crystals with hydrogen in our tests, none with a Hubbard U, it put 14 formation energies 0.1 eV per atom below their measured enthalpies, and made volumes 5% too small, on average. Its competing phases and elements may have used any of our builds. Put on one zero, their energies agreed within 0.13 meV per atom in nine of ten, but about one magnetic run in fifty ended in another state."}, "notes": ["The hull is built from a list of measured and predicted phases of these elements, in the same method. Most of those were relaxed by a learned potential and then loosely by DFT, which in a few left the potential's cell as it was.", "In our tests the cohesive energies of 22 transition metals missed by 0.4 eV per atom on average, and a compound carries its elements' errors in proportion.", "The formation energy leaves out zero-point energy, which matters with so much hydrogen.", "An organic compound can lie far above the hull and still keep, since its bonds change only over high barriers.", "The groups are judged by their atoms' distances, and leave out bonds to metals.", "A label such as N1 counts that element's sites, in the structure's order.", "Our list of phases has no other structure of this formula, so none was compared.", "Without a U, the gap in r²SCAN+rVV10 of a compound with moments on an open d shell can be several times too narrow.", "r²SCAN+rVV10 can choose the wrong magnetic order, or give one to a crystal that really has none."], "caution": "Some of these results are doubtful; see the notes after them.", "values": {"formation_energy_eV_per_atom": -0.122, "energy_above_hull_meV_per_atom": 262, "cohesive_energy_eV_per_atom": 4.81, "band_gap_eV": 0.6, "gap_is_direct": true, "least_direct_gap_eV": 0.6, "density_g_per_cm3": 1.56, "volume_Å3_per_atom": 10.66, "magnetic_order": "ferromagnetic", "kind_of_order_is_decided_in_this_method": false, "net_moment_μB_per_formula_unit": 2.0, "covalent_groups_of_non_metals_per_formula_unit": {"C12H8N6": 1, "C9H12O2PS2": 2}, "dimensions_of_bonding": 1, "is_polar": false, "nearest_neighbours_Å": {"H–C": 1.08, "N–N": 1.31, "N–C": 1.33, "C–O": 1.35, "C–C": 1.38, "P–O": 1.61, "P–S": 2.0, "N–Ni": 2.13}, "neighbours": {"N1 and N3": "1 N at 1.31 Å and 1 C at 1.35 Å (N–N–C 118°)", "N2": "2 C at 1.33 and 1.34 Å (118° apart) and 1 Ni at 2.13 Å", "H1, H2, H3, H4, H5, H6, H7, H8, H9, H10, H11, H12, H13, H14, H15 and H16": "1 C at 1.08 to 1.09 Å", "Ni": "2 N at 2.13 Å (180° apart) and 4 S (2 at 2.47 and 2 at 2.48 Å) [NiN₂S₄ octahedron, angles 83 to 97°]", "C1, C6, C12, C13, C14 and C15": "1 H at 1.08 Å and 2 C at 1.38 to 1.40 Å (C–C–C 118 to 121°)", "C2 and C10": "1 H at 1.08 Å, 1 N at 1.33 to 1.34 Å and 1 C at 1.39 to 1.40 Å (N–C–C 123°)", "C3": "2 N at 1.35 Å and 1 C at 1.46 Å", "C4": "3 H at 1.09 Å and 1 C at 1.51 Å", "C5": "2 H at 1.09 Å (109° apart), 1 O at 1.45 Å and 1 C at 1.51 Å (O–C–C 108°)", "C7": "2 C at 1.39 and 1.40 Å (119° apart) and 1 P at 1.80 Å", "C8": "3 C (2 at 1.40 and 1 at 1.46 Å)", "C9": "1 O at 1.35 Å and 2 C at 1.40 Å", "C11": "3 H at 1.09 Å and 1 O at 1.42 Å", "P": "1 O at 1.61 Å, 1 C at 1.80 Å and 2 S at 2.00 Å", "O1": "1 C at 1.45 Å and 1 P at 1.61 Å (C–O–P 119°)", "O2": "2 C at 1.35 and 1.42 Å (117° apart)", "S1 and S2": "1 P at 2.00 Å and 1 Ni at 2.47 to 2.48 Å (P–S–Ni 81 to 82°)"}, "lowest_mixture_of_other_formulas": [{"formula": "C", "share_of_atoms": 0.346}, {"formula": "CH4", "space_group": "I-43m", "share_of_atoms": 0.169, "formation_energy_eV_per_atom": -0.258, "structure_is_from": "the Materials Project"}, {"formula": "(NH4)4P2O7", "space_group": "C2/c", "share_of_atoms": 0.14, "formation_energy_eV_per_atom": -1.087, "structure_is_from": "the Materials Project"}, {"formula": "(NH4)2S", "space_group": "Fm-3m", "share_of_atoms": 0.133, "formation_energy_eV_per_atom": -0.377, "structure_is_from": "OQMD"}, {"formula": "NH4PO2N2H4", "space_group": "P2_1/c", "share_of_atoms": 0.118, "formation_energy_eV_per_atom": -0.828, "structure_is_from": "the Materials Project"}, {"formula": "(NH4)2P2S6", "space_group": "I222", "share_of_atoms": 0.065, "formation_energy_eV_per_atom": -0.406, "structure_is_from": "our own calculations"}, {"formula": "Ni3S4", "space_group": "Fd-3m", "share_of_atoms": 0.029, "formation_energy_eV_per_atom": -0.506, "structure_is_from": "the Materials Project"}], "energy_above_that_mixture_meV_per_atom": 262}, "structure": {"cell": {"a": 6.817, "b": 10.503, "c": 12.785, "alpha": 67.28, "beta": 86.05, "gamma": 88.33}, "sites": [["N", "2i", 0.1093, 0.5778, 0.4051], ["N", "2i", 0.1652, 0.1665, 0.8782], ["N", "2i", 0.1987, 0.5058, 0.497], ["H", "2i", 0.0469, 0.5007, 0.8406], ["H", "2i", 0.0729, 0.7626, 0.2188], ["H", "2i", 0.1011, 0.9446, 0.4003], ["H", "2i", 0.0597, 0.2113, 0.4159], ["H", "2i", 0.0986, 0.3603, 0.0516], ["H", "2i", 0.148, 0.4447, 0.2529], ["H", "2i", 0.1965, 0.5507, 0.1076], ["H", "2i", 0.2881, 0.3018, 0.1484], ["H", "2i", 0.2986, 0.809, 0.619], ["H", "2i", 0.3218, 0.659, 0.5847], ["H", "2i", 0.3429, 0.6453, 0.7273], ["H", "2i", 0.3712, 0.7164, 0.191], ["H", "2i", 0.3861, 0.8578, 0.4299], ["H", "2i", 0.4212, 0.1112, 0.9621], ["H", "2i", 0.4565, 0.9831, 0.7491], ["H", "2i", 0.4789, 0.4319, 0.6289], ["Ni", "1a", 0, 0, 0], ["C", "2i", 0.0556, 0.0745, 0.5924], ["C", "2i", 0.0825, 0.2509, 0.7848], ["C", "2i", 0.0882, 0.429, 0.5905], ["C", "2i", 0.1065, 0.4657, 0.1669], ["C", "2i", 0.1369, 0.34, 0.1384], ["C", "2i", 0.1431, 0.1625, 0.4905], ["C", "2i", 0.1674, 0.0075, 0.6865], ["C", "2i", 0.1888, 0.3476, 0.6925], ["C", "2i", 0.346, 0.1863, 0.4809], ["C", "2i", 0.3584, 0.1801, 0.8849], ["C", "2i", 0.373, 0.7098, 0.6381], ["C", "2i", 0.3684, 0.0327, 0.6766], ["C", "2i", 0.3904, 0.3601, 0.6996], ["C", "2i", 0.4582, 0.1222, 0.5747], ["C", "2i", 0.4739, 0.2767, 0.7988], ["P", "2i", 0.0446, 0.8948, 0.8172], ["O", "2i", 0.0091, 0.2316, 0.2167], ["O", "2i", 0.4191, 0.2724, 0.3777], ["S", "2i", 0.2005, 0.0157, 0.1483], ["S", "2i", 0.2173, 0.8373, 0.9476]], "relaxed_in": "r²SCAN+rVV10", "before_relaxation": {"source": "a measured one from the Crystallography Open Database", "space_group": "P-1", "cell": {"a": 6.918, "b": 10.732, "c": 12.898, "alpha": 66.5, "beta": 86.81, "gamma": 89.57}, "sites": [["N", "2i", 0.1067, 0.5757, 0.4035], ["N", "2i", 0.167, 0.1659, 0.8765], ["N", "2i", 0.1969, 0.5038, 0.4958], ["H", "2i", 0.0061, 0.5126, 0.8373], ["H", "2i", 0.0497, 0.7567, 0.2203], ["H", "2i", 0.072, 0.9414, 0.4001], ["H", "2i", 0.0838, 0.1995, 0.4307], ["H", "2i", 0.1028, 0.365, 0.0557], ["H", "2i", 0.1663, 0.4278, 0.2457], ["H", "2i", 0.2135, 0.5294, 0.1167], ["H", "2i", 0.2765, 0.3056, 0.1384], ["H", "2i", 0.3012, 0.8106, 0.6127], ["H", "2i", 0.3154, 0.6871, 0.573], ["H", "2i", 0.3224, 0.6584, 0.7044], ["H", "2i", 0.3939, 0.7142, 0.1951], ["H", "2i", 0.4032, 0.8735, 0.4199], ["H", "2i", 0.4199, 0.1219, 0.9484], ["H", "2i", 0.4394, 0.9799, 0.7492], ["H", "2i", 0.4657, 0.4246, 0.6372], ["Ni", "1a", 0, 0, 0], ["C", "2i", 0.0644, 0.0714, 0.5957], ["C", "2i", 0.0863, 0.2501, 0.7836], ["C", "2i", 0.0891, 0.4298, 0.5895], ["C", "2i", 0.1276, 0.4557, 0.1677], ["C", "2i", 0.1415, 0.3377, 0.1344], ["C", "2i", 0.1561, 0.1554, 0.4957], ["C", "2i", 0.1681, 0.0042, 0.6918], ["C", "2i", 0.1899, 0.3479, 0.6916], ["C", "2i", 0.3573, 0.1762, 0.4891], ["C", "2i", 0.3595, 0.1804, 0.8824], ["C", "2i", 0.3601, 0.7223, 0.6271], ["C", "2i", 0.3669, 0.0252, 0.6845], ["C", "2i", 0.3894, 0.3604, 0.6984], ["C", "2i", 0.4609, 0.1117, 0.5838], ["C", "2i", 0.472, 0.277, 0.7965], ["P", "2i", 0.0411, 0.894, 0.8216], ["O", "2i", 0.014, 0.2298, 0.2113], ["O", "2i", 0.4342, 0.262, 0.3858], ["S", "2i", 0.1976, 0.0169, 0.1487], ["S", "2i", 0.2076, 0.8379, 0.9533]]}}, "measured": ["Measured at 150 K: a = 6.918 Å, b = 10.732 Å, c = 12.898 Å, α = 66.50°, β = 86.81° and γ = 89.57° (Aragoni et al., CrystEngComm, 2005; COD 7203781). The relaxed volume is 3.9% smaller. In the measured cell, the relaxed fractional coordinates put every atom but H within 0.18 Å of its measured place, and every H within 0.32 Å. A measured place of H is often rough, above all where it was found with X-rays, which hardly see H and put it too near the atom that it is bonded to."], "notes_on_the_results": {"notes": ["DFT reaches this structure both by itself and after a learned potential has taken the relaxation's first steps. No distortion of lower symmetry was looked for, except any that an order of spins or orbitals brings, so the crystal may be unstable against one.", "Another state ties with parallel spins, which are shown by convention.", "The lowest orders that were compared lie within 1 meV per magnetic atom of each other, so in this method the crystal would order only below about 10 K, if at all, unless other pairs of spins couple more strongly.", "Through its 2 N and 4 S, Ni shares edges with 2 P. Through its 1 O and 2 S, P shares an edge with 1 Ni. That count leaves out C.", "The strongest bonds, judged by their lengths, form chains, and the shortest contact between those is H–H at 2.11 Å. Between atoms other than H it is C–O at 3.28 Å.", "The formation energy is relative to N₂ molecules, H₂ molecules, ferromagnetic fcc Ni, graphite, black P (measured enthalpies usually start from red P or else from white P, which lies higher), O₂ molecules and orthorhombic S₈.", "The magnetic order is undecided, since the lowest states are too close to rank with confidence.", "The gap depends on the order: in r²SCAN+rVV10 and on the same k-points, another state, with opposed spins and no net moment, has a gap that is 0.05 eV wider.", "The band gap is direct, at Γ. Both edges of the gap belong to the majority spin. The conduction bands are as low at the zone-boundary point k = (0, 0, 0.5), to within 0.01 eV. Here k is in the reciprocal axes of the conventional cell."]}, "run_times": {"relaxation_and_ground_state": ["The learned potential PET-OMat, first guess at the structure, which DFT may not use (79 atoms): 51 s on 4 vCPUs (Intel Xeon).", "r²SCAN+rVV10 single point, 19 runs: from 12 s (79 atoms, 16 k-points, light settings) to 83 s (79 atoms, 64 k-points, spin-polarised) on 16 vCPUs (AMD EPYC), summing to 9.3 min.", "r²SCAN+rVV10 relaxation, 7 runs: from 39 s (79 atoms, 54 k-points, 2 steps) to 2.5 min (79 atoms, 24 k-points, spin-polarised, 16 steps) on 16 vCPUs (AMD EPYC), summing to 9.3 min.", "r²SCAN+rVV10 single point with band energies, 2 runs (79 atoms, 54 k-points, spin-polarised): 73 s (bands at 24 k-points) and 1.9 min (bands at 114 k-points) on 16 vCPUs (AMD EPYC).", "Together these used 5.8 vCPU-hours."]}}